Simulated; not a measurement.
{"formula": "V3Ge", "space_group": "Pm-3n", "property": "the elastic constants, and the bulk, shear and Young's moduli", "method": {"name": "small strains, starting from the crystal as relaxed in rVV10", "program": "VASP 6.6.1", "run_in": "rVV10", "as_run": ["VASP strained the relaxed crystal, in rVV10."], "in_general": "The cell is strained slightly along each independent direction, its atoms are relaxed, and the elastic constants are read from the stresses, in the ground state's own method and magnetic order. The moduli are Hill's means for a dense polycrystal at 0 K. They say how a perfect crystal gives at first, and nothing of when it yields or breaks. Our DFT code, VASP or ABINIT gives the forces and stresses, and our own scripts fit the constants to them. Outside our DFT code they also relax the atoms, and they correct VASP's stress for its cutoff."}, "notes": ["VASP strained the relaxed crystal, in rVV10."], "values": {"bulk_modulus_in_GPa": 184, "shear_modulus_in_GPa": 51, "Young's_modulus_in_GPa": 141}, "structure": {"cell": {"a": 4.781}, "sites": [["V", "6c", 0.25, 0, 0.5], ["Ge", "2a", 0, 0, 0]], "relaxed_in": "rVV10", "starting_structure": "a measured one from the Crystallography Open Database"}, "notes_on_the_results": {"notes": ["Elastic constants in GPa (atoms relaxed under strains of about 2%): C₁₁ = 258, C₁₂ = 147, C₄₄ = 48.5.", "A polycrystal, by Hill's mean: bulk modulus 184 GPa, shear modulus 51.2 GPa, Young's modulus 141 GPa, Poisson's ratio 0.37."]}, "run_times": {"this_calculation": ["The learned potential PET-OMat, finite-difference Hessian to precondition DFT's relaxation, 2 runs (8 atoms): 12 to 13 s each on 4 vCPUs (AMD EPYC).", "VASP, rVV10 relaxation in a fixed cell for the elastic constants, 2 runs (8 atoms, 14×14×14 k-mesh): 21 min (4 steps) and 39 min (5 steps) on 16 vCPUs (AMD EPYC).", "Together these used 16 vCPU-hours."]}}